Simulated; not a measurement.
{"formula": "Au7In2Bi", "space_group": "Cmmm", "property": "orbital make-up of the electronic states", "method": {"name": "r²SCAN, with Löwdin's projections of the states", "program": "our DFT code", "known_error": "In our tests on 61 crystals, our DFT code and VASP agreed within 0.05 eV on a centre and 1 point on a share nine times in ten, but another choice of orbitals often changes a share by 10 to 60% of itself, and typically moves a centre by 0.1 eV, or by 0.3 for an early metal's d and 0.7 for a metal's p."}, "notes": ["Our DFT code projects the states on free atoms' orbitals, made orthogonal by Löwdin's method, and our own script averages over energy, so counts and shares are approximate.", "A shell's centre is the mean energy of the middle 80% of its filled states, over all its element's atoms, and its marks are the means around their 10% and 90% points. Its count includes its share of the bonds, so a formally empty shell has one too.", "Energies are from the Fermi level, and states are counted down to −12 eV, or −17 for In 5s, In 5p, Bi 6s and Bi 6p. A shell may have gaps between its marks, so its centre is a mean and needn't be a level. Weight in a distant band can pull a mark far out, and the centre too.", "Densities of states are of both spins, and are converged to about 5%, except beside narrow peaks and in dips. Those at the Fermi level are averaged over about 0.1 eV, so beside a steep edge they take in its tail.", "The rest of the states lies in shells that aren't named, such as most elements' outer s, or in no orbital, as between the atoms. Most metals' empty p shells aren't projected on, so their neighbours' counts and shares take in part of that weight.", "These states are calculated without spin–orbit coupling, which would split Au 5d, Bi 6p and In 5p."], "values": {"filled_shells": {"Au 5d": {"electrons_per_atom": 9.7, "centre_eV": -4.55, "lower_mark_eV": -6.2, "upper_mark_eV": -2.9}, "In 5s": {"electrons_per_atom": 1.3, "centre_eV": -5.79, "lower_mark_eV": -8.5, "upper_mark_eV": -1.3}, "In 5p": {"electrons_per_atom": 2.1, "centre_eV": -3.52, "lower_mark_eV": -7.2, "upper_mark_eV": -0.5}, "Bi 6s": {"electrons_per_atom": 2.0, "centre_eV": -11.1, "lower_mark_eV": -12.1, "upper_mark_eV": -4.4}, "Bi 6p": {"electrons_per_atom": 3.2, "centre_eV": -3.33, "lower_mark_eV": -6.3, "upper_mark_eV": -0.5}}, "states_at_the_fermi_level_per_eV_per_atom": 0.33, "mean_states_per_eV_per_atom_in_ranges_from_the_fermi_level": {"−1.5 to 0 eV": 0.33, "−0.3 to 0 eV": 0.35, "0 to 0.3 eV": 0.34, "0 to 1.5 eV": 0.36}, "shares_at_the_fermi_level_percent": {"In 5p": 26, "Bi 6p": 19, "Au 5d": 18, "In 5s": 7, "the rest": 30}, "states_at_the_fermi_level_per_eV_per_atom_of_its_element": {"Au 5d": 0.084, "In 5s": 0.11, "In 5p": 0.43, "Bi 6s": 0.011, "Bi 6p": 0.64}}, "structure": {"cell": {"a": 6.857, "b": 16.434, "c": 3.959}, "sites": [["Au", "2a", 0, 0, 0], ["Au", "4j", 0, 0.1247, 0.5], ["Au", "8p", 0.2034, 0.3855, 0], ["In", "4i", 0, 0.2415, 0], ["Bi", "2c", 0.5, 0, 0.5]], "relaxed_in": "r²SCAN", "starting_structure": "a calculated one from the Alexandria database"}, "ground_state": {"method": "r²SCAN", "program": "our DFT code", "energy_above_hull_meV_per_atom": 77, "magnetic_order": "none"}, "notes_on_the_results": {"notes": ["Within 1.5 eV of the Fermi level the density of states, per eV and atom and averaged over about 0.1 eV, is highest (0.45) at +0.75 eV. Within 1.5 eV of the Fermi level it is lowest (0.28) at −0.45 eV."]}, "run_times": {"this_property": ["Our DFT code, r²SCAN single point with density of states (10 atoms, 324 k-points, 2,057-point k-mesh for the density of states): 39 s on 16 vCPUs (AMD EPYC)."]}}